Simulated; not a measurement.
{"formula": "Sc10Ga3Te3", "space_group": "P-62m", "property": "orbital make-up of the electronic states", "method": {"name": "r²SCAN, with Löwdin's projections of the states", "program": "our DFT code", "known_error": "In our tests on 61 crystals, our DFT code and VASP agreed within 0.05 eV on a centre and 1 point on a share nine times in ten, but another choice of orbitals often changes a share by 10 to 60% of itself, and typically moves a centre by 0.1 eV, or by 0.3 for an early metal's d and 0.7 for a metal's p."}, "notes": ["Our DFT code projects the states on free atoms' orbitals, made orthogonal by Löwdin's method, and our own script averages over energy, so counts and shares are approximate.", "A shell's centre is the mean energy of the middle 80% of its filled states, over all its element's atoms, and its marks are the means around their 10% and 90% points. Its count includes its share of the bonds, so a formally empty shell has one too.", "Energies are from the Fermi level, and states are counted down to −17 eV. A shell may have gaps between its marks, so its centre is a mean and needn't be a level. Weight in a distant band can pull a mark far out, and the centre too.", "Densities of states are of both spins, and are converged to about 5%, except beside narrow peaks and in dips. Those at the Fermi level are averaged over about 0.1 eV, so beside a steep edge they take in its tail.", "The rest of the states lies in shells that aren't named, such as most elements' outer s, or in no orbital, as between the atoms. Most metals' empty p shells aren't projected on, so their neighbours' counts and shares take in part of that weight.", "The d shell of Sc is wide enough to take in part of the neighbours' states, so its weight in the filled states and at the Fermi level can be too high.", "These states are calculated without spin–orbit coupling, which would split Te 5p."], "caution": "The crystal's structure or ground state is in some doubt; see the notes after the results.", "values": {"filled_shells": {"Sc 3d": {"electrons_per_atom": 1.9, "centre_eV": -1.58, "lower_mark_eV": -5.4, "upper_mark_eV": -0.3}, "Ga 4s": {"electrons_per_atom": 1.3, "centre_eV": -6.29, "lower_mark_eV": -7.3, "upper_mark_eV": -4.0}, "Ga 4p": {"electrons_per_atom": 2.9, "centre_eV": -1.73, "lower_mark_eV": -4.6, "upper_mark_eV": -0.7}, "Te 5s": {"electrons_per_atom": 1.6, "centre_eV": -13.07, "lower_mark_eV": -13.3, "upper_mark_eV": -11.2}, "Te 5p": {"electrons_per_atom": 4.4, "centre_eV": -4.85, "lower_mark_eV": -6.3, "upper_mark_eV": -3.3}}, "states_at_the_fermi_level_per_eV_per_atom": 0.57, "mean_states_per_eV_per_atom_in_ranges_from_the_fermi_level": {"−1.5 to 0 eV": 0.81, "−0.3 to 0 eV": 0.51, "0 to 0.3 eV": 0.72, "0 to 1.5 eV": 0.9}, "shares_at_the_fermi_level_percent": {"Sc 3d": 88, "Ga 4p": 4, "Te 5p": 1, "the rest": 7}, "states_at_the_fermi_level_per_eV_per_atom_of_its_element": {"Sc 3d": 0.8, "Ga 4s": 0.004, "Ga 4p": 0.11, "Te 5s": 0.005, "Te 5p": 0.036}}, "structure": {"cell": {"a": 8.238, "c": 5.899}, "sites": [["Sc", "3f", 0.2395, 0, 0], ["Sc", "3g", 0.7592, 0, 0.5], ["Sc", "4h", "1/3", "2/3", 0.2405], ["Ga", "3f", 0.6126, 0, 0], ["Te", "3g", 0.393, 0, 0.5]], "relaxed_in": "r²SCAN", "starting_structure": "a calculated one from the Alexandria database"}, "ground_state": {"method": "r²SCAN", "program": "our DFT code", "energy_above_hull_meV_per_atom": 25, "magnetic_order": "antiferromagnetic"}, "notes_on_the_results": {"notes": ["Within 1.5 eV of the Fermi level the density of states, per eV and atom and averaged over about 0.1 eV, is highest (1.23) at +0.95 eV. Within 1.5 eV of the Fermi level it is lowest (0.47) at −0.75 eV.", "The remaining notes are on the crystal's structure and ground state.", "DFT often gives a metal weak moments that the real one lacks, so this one's may not be real."]}, "run_times": {"this_property": ["Our DFT code, r²SCAN single point with density of states (16 atoms, 150 k-points, 891-point k-mesh for the density of states, spin-polarised): 2.3 min on 16 vCPUs (AMD EPYC)."]}}